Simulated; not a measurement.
{"formula": "Na4U3HfN8", "space_group": "R-3m", "property": "electric field gradients and quadrupole couplings", "method": {"name": "r²SCAN", "program": "dft", "known_error": "In our tests on 74 crystals, none a known magnet or with a U, 83 quadrupole couplings lay typically 10% from the measured ones, but small ones can be far off, and in four salts with nearly degenerate d orbitals Fe's Mössbauer splittings were mostly 1.6 to 3 times too large."}, "notes": ["The gradients are for atoms at rest. Vzz is the tensor's principal value of largest size. A coupling is the size of eQVzz/h, for the isotope's tabulated quadrupole moment Q (Stone, IAEA, INDC(NDS)-0833, 2021). A site's number counts its element's sites in the structure's order.", "Spin–orbit coupling is left out, which can move the gradients at and beside U and Hf. In our tests it moved some heavy elements' by next to nothing, and Bi's in Bi₂Se₃ by over half.", "The remaining notes are on the crystal's structure and ground state.", "A partly filled 5f shell has several states in r²SCAN, and a calculation can end in one that is up to 0.1 eV per atom above the lowest, with another gap and another ranking of the magnetic orders. In our tests against measurement, r²SCAN bound U₂N₃ too strongly, by 0.12 to 0.15 eV per atom, though it had UN's formation energy right.", "The ground state's moments on uranium are the spins alone, without the orbital moments that spin–orbit coupling brings. The real moments on uranium, and their order, may be quite different, or they may vanish.", "r²SCAN puts the filled 5f levels of uranium too high and the empty ones too low, so the real gap may be much wider than r²SCAN's.", "The ground state's band edges weren't searched for again with spin–orbit coupling, so its gap with that may be too wide. The ground state's two gaps alone don't show whether spin–orbit coupling has inverted the bands.", "With spin–orbit coupling a gap in r²SCAN is usually too narrow, unless the bands are inverted, so it needn't be nearer the real one than the gap without.", "r²SCAN can choose the wrong magnetic order, or give one to a crystal that really has none."], "caution": "The crystal's structure or ground state is in some doubt; see the notes after the results.", "structure": {"cell": {"a": 6.866, "c": 16.903}, "sites": [["Na", "3a", 0, 0, 0], ["Na", "9e", 0.5, 0, 0], ["U", "9d", 0.5, 0, 0.5], ["Hf", "3b", 0, 0, 0.5], ["N", "6c", 0, 0, 0.229], ["N", "18h", 0.1662, 0.8338, 0.1048]], "relaxed_in": "r²SCAN", "starting_structure": "a calculated one from the Alexandria database"}, "values": {"sites": {"Na1": {"Vzz_1e21_V_per_m2": -0.66, "asymmetry": 0.0, "Vzz_axis": "at 45° to its shortest bond (to N)", "isotope": "23Na", "quadrupole_coupling_size_MHz": 1.66, "highest_NQR_line_MHz": 0.831}, "Na2": {"Vzz_1e21_V_per_m2": -0.76, "asymmetry": 0.22, "isotope": "23Na", "quadrupole_coupling_size_MHz": 1.92, "highest_NQR_line_MHz": 0.967}, "U": {"Vzz_1e21_V_per_m2": null}, "Hf": {"Vzz_1e21_V_per_m2": 24.2, "asymmetry": 0.03, "isotope": "177Hf", "quadrupole_coupling_size_MHz": 1970, "highest_NQR_line_MHz": 422}, "N1": {"Vzz_1e21_V_per_m2": 1.69, "asymmetry": 0.18, "isotope": "14N", "quadrupole_coupling_size_MHz": 0.833, "highest_NQR_line_MHz": 0.663}, "N2": {"Vzz_1e21_V_per_m2": 1.55, "asymmetry": 0.58, "isotope": "14N", "quadrupole_coupling_size_MHz": 0.765, "highest_NQR_line_MHz": 0.685}}}, "ground_state": {"method": "r²SCAN", "program": "dft", "energy_above_hull_meV_per_atom": 8, "magnetic_order": "antiferromagnetic"}, "notes_on_the_results": {"notes": ["In 10²¹ V/m², Vzz comes out as +76.3 (asymmetry 0.13) at U. That isn't given as a value, since the f shell may be partly filled, and this calculation can't be relied on for which of its orbitals are filled.", "The gradients are those of the magnetic state, whose order, uneven filling of the orbitals or slight distortion can give a site a gradient or an asymmetry that the structure's symmetry forbids. Where it makes a site's atoms differ, the largest is given. Vzz runs from −0.76 to −0.63 at Na2 and from +1.40 to +1.55 at N2. An NQR line leaves out the hyperfine field of that order, which would split it.", "The remaining notes are on the crystal's structure and ground state.", "In its magnetic order, a distortion strains the crystal by up to 0.3% and shifts atoms by up to 0.05 Å, which is averaged out in the structure that is given."]}, "run_times": {"this_property": ["r²SCAN single point with electric field gradients (32 atoms, 512 k-points, spin-polarised): 15 min on 16 vCPUs (Intel Xeon)."]}}